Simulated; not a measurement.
{"formula": "C2H12N6O6S2Zn", "space_group": "Fdd2", "property": "orbital make-up of the electronic states", "method": {"name": "r²SCAN+rVV10, with Löwdin's projections of the states", "program": "our DFT code", "known_error": "In our tests on 61 crystals, our DFT code and VASP agreed within 0.05 eV on a centre and 1 point on a share nine times in ten, but another choice of orbitals often changes a share by 10 to 60% of itself, and typically moves a centre by 0.1 eV, or by 0.3 for an early metal's d and 0.7 for a metal's p."}, "notes": ["Our DFT code projects the states on free atoms' orbitals, made orthogonal by Löwdin's method, and our own script averages over energy, so counts and shares are approximate.", "A shell's centre is the mean energy of the middle 80% of its filled states, over all its element's atoms, and its marks are the means around their 10% and 90% points. Its count includes its share of the bonds, so a formally empty shell has one too.", "In our tests against measurement (in arXiv:1505.05245 and arXiv:2007.11150), r²SCAN put the d states of Zn and Cd 1.6 to 3.2 eV too high.", "Energies are from the valence-band top, and states are counted down to −12 eV, or −17 for Zn 3d. A shell may have gaps between its marks, so its centre is a mean and needn't be a level. Weight in a distant band can pull a mark far out, and the centre too.", "The shares of the highest filled and the lowest empty state are means over any states that are degenerate with them. Those within 0.3 eV can differ, since a flatter band nearby can outweigh that state.", "The remaining notes are on the crystal's structure and ground state.", "The gap in r²SCAN+rVV10 is typically 20 to 30% too narrow, by our tests."], "caution": "Some of these results are doubtful; see the notes after them.", "values": {"filled_shells": {"Zn 3d": {"electrons_per_atom": 9.9, "centre_eV": -4.73, "lower_mark_eV": -6.3, "upper_mark_eV": -2.8}, "C 2p": {"electrons_per_atom": 1.8, "centre_eV": -6.39, "lower_mark_eV": -9.0, "upper_mark_eV": -5.0}, "O 2p": {"electrons_per_atom": 5.0, "centre_eV": -3.32, "lower_mark_eV": -7.5, "upper_mark_eV": -0.7}, "N 2p": {"electrons_per_atom": 4.2, "centre_eV": -5.26, "lower_mark_eV": -9.7, "upper_mark_eV": -0.7}, "H 1s": {"electrons_per_atom": 0.5, "centre_eV": -7.74, "lower_mark_eV": -10.6, "upper_mark_eV": -5.9}, "S 3p": {"electrons_per_atom": 2.1, "centre_eV": -5.03, "lower_mark_eV": -7.3, "upper_mark_eV": -0.1}}, "shares_within_0.3_eV_of_the_valence_band_top_percent": {"O 2p": 56, "S 3p": 19, "N 2p": 5, "H 1s": 2, "Zn 3d": 1, "the rest": 18}, "shares_within_0.3_eV_of_the_conduction_band_bottom_percent": {"S 3p": 16, "C 2p": 12, "N 2p": 11, "O 2p": 10, "H 1s": 7, "the rest": 44}, "shares_of_the_highest_filled_state_percent": {"O 2p": 56, "S 3p": 19, "N 2p": 4, "H 1s": 1, "Zn 3d": 1, "the rest": 18}, "shares_of_the_lowest_empty_state_percent": {"H 1s": 15, "S 3p": 11, "O 2p": 6, "N 2p": 1, "the rest": 66}}, "structure": {"cell": {"a": 11.853, "b": 14.313, "c": 14.194}, "sites": [["Zn", "8a", 0, 0, 0.0019], ["C", "16b", 0.118, 0.1147, 0.5629], ["O", "16b", 0.0379, 0.0932, 0.0964], ["O", "16b", 0.0998, 0.2247, 0.0009], ["O", "16b", 0.1195, 0.2272, 0.1717], ["N", "16b", 0.0405, 0.1144, 0.6307], ["N", "16b", 0.0554, 0.2966, 0.8103], ["N", "16b", 0.1195, 0.1822, 0.4987], ["H", "16b", 0.0156, 0.3325, 0.1366], ["H", "16b", -0.0013, 0.2928, 0.7569], ["H", "16b", 0.0511, 0.0695, 0.6851], ["H", "16b", 0.0608, 0.2444, 0.858], ["H", "16b", 0.0531, 0.227, 0.4962], ["H", "16b", 0.076, 0.4277, 0.6938], ["S", "16b", 0.115, 0.4142, 0.332]], "relaxed_in": "r²SCAN+rVV10", "starting_structure": "a measured one from the Crystallography Open Database"}, "ground_state": {"method": "r²SCAN+rVV10", "program": "our DFT code", "energy_above_hull_meV_per_atom": 83, "magnetic_order": "none"}, "notes_on_the_results": {"notes": ["What a shell has below the lowest energy that is counted, as in the 2s bands of N, O and F, is left out, so its count can be short. That limit may run through a band here, so the marks and centres of H 1s may depend on it.", "The rest of the states lies in shells that aren't named, such as most elements' outer s, or in no orbital, as between the atoms. At the conduction-band bottom it is so large that the named shells are a poor description. Most metals' empty p shells aren't projected on, so their neighbours' counts and shares take in part of that weight."]}, "run_times": {"this_property": ["Our DFT code, r²SCAN+rVV10 single point with density of states (58 atoms, 4×4×4 k-mesh, 8×8×8 k-mesh for the density of states): 3.1 min on 16 vCPUs (AMD EPYC)."]}}